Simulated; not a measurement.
{"formula": "Ag2HgCdF8", "space_group": "F222", "property": "electric field gradients and quadrupole couplings", "method": {"name": "r²SCAN", "program": "dft", "known_error": "These runs use the DFT code's usual PAW data, as the ground state did."}, "notes": ["The gradients are for atoms at rest. Vzz is the tensor's principal value of largest size. A coupling is the size of eQVzz/h, for the isotope's tabulated quadrupole moment Q (Stone, IAEA, INDC(NDS)-0833, 2021). A site's number counts its element's sites in the structure's order.", "Spin–orbit coupling is left out, which can move the gradients at and beside Hg. In our tests it moved some heavy elements' by next to nothing, and Bi's in Bi₂Se₃ by over half.", "We haven't compared a gradient at Hg with measurement, so the known error doesn't cover it.", "The gradients are those of the magnetic state, whose order, uneven filling of the orbitals or slight distortion can give a site a gradient or an asymmetry that the structure's symmetry forbids. Where it makes a site's atoms differ, the largest is given. An NQR line leaves out the hyperfine field of that order, which would split it.", "The remaining notes are on the crystal's structure and ground state.", "r²SCAN can choose the wrong magnetic order, or give one to a crystal that really has none."], "caution": "The crystal's structure or ground state is in some doubt; see the notes after the results.", "structure": {"cell": {"a": 7.206, "b": 8.323, "c": 10.939}, "sites": [["Ag", "4a", 0, 0, 0], ["Ag", "4c", 0.25, 0.25, 0.25], ["Hg", "4d", 0.25, 0.25, 0.75], ["Cd", "4b", 0, 0, 0.5], ["F", "16k", 0.0277, 0.2243, 0.3754], ["F", "16k", 0.228, 0.0231, 0.8787]], "relaxed_in": "r²SCAN", "starting_structure": "a calculated one from the Alexandria database"}, "values": {"sites": {"Ag1": {"Vzz_1e21_V_per_m2": -16.7, "asymmetry": 0.47}, "Ag2": {"Vzz_1e21_V_per_m2": -16.2, "asymmetry": 0.32}, "Hg": {"Vzz_1e21_V_per_m2": 4.08, "asymmetry": 0.66, "Vzz_axis": "along a", "isotope": "201Hg", "quadrupole_coupling_size_MHz": 38.2, "highest_NQR_line_MHz": 20.4}, "Cd": {"Vzz_1e21_V_per_m2": -1.49, "asymmetry": 0.69}, "F1": {"Vzz_1e21_V_per_m2": 7.4, "asymmetry": 0.66}, "F2": {"Vzz_1e21_V_per_m2": 7.69, "asymmetry": 0.65}}}, "ground_state": {"method": "r²SCAN", "program": "dft", "energy_above_hull_meV_per_atom": 23, "magnetic_order": "ferromagnetic", "kind_of_order_is_decided_in_this_method": false}, "notes_on_the_results": {"notes": ["The remaining notes are on the crystal's structure and ground state.", "The magnetic order is undecided, since the lowest states are too close to rank with confidence.", "The gap depends on the order: in r²SCAN and on the same k-points, another state, with opposed spins and no net moment, has a gap that is 0.15 eV wider.", "Without a U, the gap in r²SCAN of a compound with moments on an open d shell can be several times too narrow."]}, "run_times": {"this_property": ["r²SCAN single point with electric field gradients (12 atoms, 256 k-points, spin-polarised): 60 s on 4 vCPUs (Intel Xeon)."]}}